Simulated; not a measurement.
{"formula": "CaCuF5", "space_group": "C2/c", "property": "lattice thermal conductivity", "of": {"temperature_K": 600}, "method": {"name": "the phonons' Boltzmann equation by relaxation times, with three-phonon and isotope scattering but none by spins, and wave-like tunnelling between branches, on forces from r²SCAN", "program": "The DFT code and phono3py 4.13, with our own scripts for the force constants", "known_error": "In our tests near 300 K, some in PBEsol, crystals that were too anharmonic for this method or had imaginary modes came out at 0.3 to 4 times the measured value."}, "notes": ["The crystal is taken as perfectly ordered, and any mixing of its elements on one kind of site, as in a solid solution, would usually lower the conductivity, and greatly if their masses differ widely.", "An element's sites are numbered in the order in which the structure lists them.", "Wavevectors q are in the reciprocal axes of the conventional cell.", "The remaining notes are on the crystal's structure and ground state.", "r²SCAN can choose the wrong magnetic order, or give one to a crystal that really has none."], "caution": "Some of these results are doubtful; see the notes after them.", "structure": {"cell": {"a": 8.902, "b": 6.374, "c": 7.491, "beta": 114.98}, "sites": [["Ca", "4e", 0, 0.454, 0.25], ["Cu", "4a", 0, 0, 0], ["F", "4e", 0, 0.0663, 0.25], ["F", "8f", 0.0132, 0.293, 0.9747], ["F", "8f", 0.2278, 0.0221, 0.6173]], "relaxed_in": "r²SCAN", "starting_structure": "a calculated one from the Alexandria database"}, "values": {"conductivity_W_per_m_K": null}, "ground_state": {"method": "r²SCAN", "program": "dft", "energy_above_hull_meV_per_atom": 9, "magnetic_order": "antiferromagnetic"}, "notes_on_the_results": {"notes": ["The conductivity isn't settled, since the fitted force constants give imaginary phonons, among them one of 5i cm⁻¹ at q = (1/2, 1/2, 0) (in the Brillouin zone of C2/c), with 100% of its kinetic energy on F (57% on F3 and 26% on F1), which may be the fit's error or a real instability.", "With the imaginary modes simply left out, phono3py gives 1.4 W/(m K) at 600 K, as a mean over directions, with principal values from 1.2 to 1.7. That is by relaxation times and tunnelling, and without four-phonon scattering. It may be far off, and counts as no value. In our test in DFT, five real crystals with modes of up to 110i cm⁻¹ came out at 0.3 to 1.9 times their measured conductivities.", "The forces are those of the antiferromagnetic state that was calculated, at 0 K. Its spins then have less symmetry than the crystal, so the fit averages the force constants over their domains, and misses the harmonic forces by 0.5%. Heat that the spins carry is left out, and so is their scattering of phonons. That scattering would lower the lattice's part, above all where the spins are disordered. In our test at 300 K, MnF₂, MnO and MnTe, and NiO and Fe₂O₃ with a U, came out at 0.7 to 1.4 times their measured conductivities, but Cr₂O₃ at 3.4 times.", "In its harmonic spectrum, by frozen waves, a mode at Γ or on the zone's boundary is too soft, beside the calculation's noise, to be sure of its frequency or that it's real.", "The remaining notes are on the crystal's structure and ground state.", "The crystal's relaxation began in space group P-1 with 14 atoms in the primitive cell, and ended within 0.03 Å of the higher symmetry of space group C2/c.", "Without a U, the gap in r²SCAN of a compound with moments on an open d shell can be several times too narrow."]}, "run_times": {"this_property": ["Drawing of randomly displaced supercells: 3 s on 4 vCPUs (Intel Xeon).", "r²SCAN single point, 54 runs (spin-polarised): from 24 s (140 atoms, 3 k-points) to 2.1 min (84 atoms, 3×3×3 k-mesh) on 16 vCPUs (AMD EPYC), summing to 57 min.", "PBEsol+U single point, 2 runs (28 atoms, spin-polarised): 6 s (30 k-points) and 26 s (120 k-points) on 16 vCPUs (AMD EPYC).", "PBEsol+U relaxation (28 atoms, 30 k-points, spin-polarised, 4 steps): 12 s on 16 vCPUs (AMD EPYC).", "PBEsol+U single point with band energies, 3 runs (28 atoms, 120 k-points, spin-polarised): from 31 s (bands at 15 k-points) to 59 s (bands at 111 k-points) on 16 vCPUs (AMD EPYC), summing to 2.1 min.", "PBEsol+U DFPT permittivity and Born charges with their ground state (28 atoms, 72 k-points, further k-points of its own for the field's response, spin-polarised): 1.9 min on 16 vCPUs (AMD EPYC).", "phono3py, harmonic phonons, after a fit of force constants to given forces (14 atoms, 630 q-points): 95 s on 16 vCPUs (AMD EPYC).", "phono3py, phonon Boltzmann transport by relaxation times with three-phonon scattering, after a fit of force constants to given forces (14 atoms, 630 q-points): 3.8 min on 16 vCPUs (AMD EPYC).", "Together these used 18 vCPU-hours."]}}